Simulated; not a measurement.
{"subject": "a clean grain boundary", "material": "Mo (bcc)", "boundary": "Σ41 (910)[001] symmetric tilt boundary", "method": "Plane-wave PAW DFT in our DFT code, at 0 K, without vibrations or spin–orbit coupling. The cell is a periodic bicrystal of 72 atoms, with two equivalent boundaries about 13 Å apart. r²SCAN relaxed its atoms (to 0.01 eV/Å, from a shaken start in place of the program's test for saddles) and its third vector, with the other two held at r²SCAN's bulk lattice. The boundary's energy is the bicrystal's excess over the perfect crystal, on the same k-points in the plane. The work of separation is the energy to part one boundary into two faces in the same repeat, so it has no plastic work and no larger reconstruction. The faces are as the cut leaves them, and may keep part of the boundary. r²SCAN relaxed the faces on a coarser mesh, and their energy is on the bicrystal's. The values in PBEsol and RPBE are single points on r²SCAN's structures, scaled evenly to each method's own bulk volume. The bicrystal's mesh has 80 k-points, a Gaussian smearing of 0.15 eV is extrapolated to none, and the smooth cutoff's middle is 450 eV in r²SCAN, 450 eV in PBEsol and 450 eV in RPBE. The search for lower electronic states was on for these energies.", "search": "Potentials only proposed the structures. 1,152 trials, many with annealing, varied the grains' slide and the boundary's number of atoms, in repeats of up to 2 coincidence cells. Most ran on the learned potential NEP89, and the learned potential PET-MAD ranked the best. The first two searches, which were independent, ended on the same energy. r²SCAN relaxed 2 candidates, and this is the lowest that ended soundly, or the simplest within 0.003 J/m² plus 0.7% of it. The cut is the weakest that the potential found among 61 flat and wavy ones, with the two weakest compared in r²SCAN.", "lab_check": "This sort missed its lab check, of clean boundaries in metals. The median of three of our higher-energy boundaries stood for a polycrystal. The energies were measured hot, and ours are at 0 K. Works of separation are unchecked.", "our_tests": "These are of samples from all our crystals. Of 62 boundaries searched again, about three times as long and from other seeds, 4 fell by 3 to 5% in energy and no other by over 1%. In 30, grains 1.7 times as thick changed the energy by 1.3% on average (at most 6.5%), and the excess volume by 0.03 Å (10% of its mean). Relaxing 13 again, with no symmetry and the program's own tolerances and test for saddles, left 12 within 0.5%, while one grain of the other transformed. On six, VASP's r²SCAN was within 3% of our DFT code's in the work of separation, and in the energy within 4%, or 0.003 J/m² for a twin of 0.02.", "doubts": ["Some of these results are doubtful; see the notes after them."], "geometry": {"relation": "The upper grain is the lower one turned by 180° about the boundary's normal.", "disorientation_deg": 12.7, "lower_grain's_directions": {"x": "[001]", "y": "[1-90]"}, "r²SCAN_lattice_constants_A": [3.151, 3.151, 3.151], "in_series": ["symmetric tilt about [001], at 12.7° (the tilt angle, which is 0° on (100))"]}, "boundary_energy_J_m2": {"r²SCAN": 1.555, "PBEsol": 1.53, "RPBE": 1.406}, "work_of_separation_J_m2": {"r²SCAN": 5.44, "PBEsol": 5.66, "RPBE": 4.66}, "agreement": "The methods agree on the sign of the boundary's energy, and span 10% of r²SCAN's value. The methods agree on the sign of the work of separation, and span 18% of r²SCAN's value.", "r²SCAN_form": {"about": "A bond joins atoms within 3.8 Å. An atom is disturbed if its nearest shells, of twelve or more atoms, lie, as a root mean square, over a tenth of the shortest bond from their places in either grain. A hole's radius is the distance from its middle to the nearest nucleus. Counts are for one boundary.", "excess_volume_A3_per_A2": 0.13, "repeat_in_coincidence_cells": 1, "repeat's_area_A2": 44.9, "the_boundary's_plane_is": "a mirror", "disturbed_atoms_per_nm2": 17.8, "net_bonds_missing_per_nm2": 6.7, "bonds_cut_in_separation_per_nm2": 55.6, "shortest_distances_A": {"bicrystal": {"Mo–Mo": 2.56}, "bulk": {"Mo–Mo": 2.73}}, "roomiest_hole's_radius_A": {"bicrystal": 2.33, "bulk": 1.76}}, "r²SCAN_sites": {"about": "The 12 most disturbed of the boundary's unlike sites, and then the bulk's.", "columns": ["element", "height_over_the_boundary_A", "in_each_repeat", "bonds", "shortest_bond_A", "mean_bond_A", "voronoi_volume_A3", "bader_charge_e"], "rows": [["Mo", 1.29, 2, 12, 2.56, 2.85, 16.0, -0.05], ["Mo", 0.0, 1, 15, 2.84, 3.11, 19.2, 0.08], ["Mo", 0.0, 1, 13, 2.64, 2.82, 14.6, -0.03], ["Mo", 2.23, 2, 13, 2.56, 2.93, 16.5, -0.06], ["Mo", 0.0, 1, 14, 2.72, 2.94, 16.0, 0.0], ["Mo", 0.0, 1, 14, 2.69, 2.9, 15.5, 0.0], ["Mo", 1.62, 2, 14, 2.72, 2.96, 16.6, 0.01], ["Mo", 1.58, 2, 14, 2.67, 2.92, 15.8, 0.0], ["Mo", 4.21, 2, 14, 2.61, 2.91, 15.6, 0.02], ["Mo", 1.55, 2, 14, 2.64, 2.88, 15.1, 0.01], ["Mo", 3.51, 2, 14, 2.62, 2.94, 15.9, 0.0], ["Mo", 2.97, 2, 14, 2.67, 2.89, 15.2, 0.0], ["Mo", "bulk", null, 14, 2.73, 2.91, 15.6, 0.0]]}, "r²SCAN_other_forms": [{"repeat_in_coincidence_cells": 1, "boundary_energy_J_m2": 1.711, "excess_volume_A3_per_A2": 0.17}], "r²SCAN_structure": {"about": "The relaxed bicrystal, in Cartesian Å. One boundary lies at z = 12.66, and the other at about 0.", "cell": [[3.151, 0.0, 0.0], [-1.575, 14.266, 0.0], [0.0, 0.0, 25.318]], "atoms": ["Mo -0.79 11.20 0.00", "Mo -0.79 8.13 0.00", "Mo 2.36 4.96 0.00", "Mo 2.36 1.73 0.00", "Mo 0.79 12.94 1.29", "Mo 0.79 9.76 1.55", "Mo 0.79 6.62 1.58", "Mo 0.79 3.46 1.62", "Mo 0.79 0.46 2.23", "Mo -0.79 11.49 2.97", "Mo -0.79 8.33 3.14", "Mo 2.36 5.19 3.20", "Mo 2.36 2.12 3.51", "Mo 0.79 13.25 4.21", "Mo 0.79 10.09 4.62", "Mo 0.79 6.94 4.75", "Mo 0.79 3.82 4.90", "Mo 0.79 0.71 5.37", "Mo -0.79 11.83 6.00", "Mo -0.79 8.71 6.28", "Mo 2.36 5.56 6.38", "Mo 2.36 2.43 6.66", "Mo 0.79 13.56 7.29", "Mo 0.79 10.45 7.76", "Mo 0.79 7.32 7.91", "Mo 0.79 4.17 8.04", "Mo 0.79 1.02 8.45", "Mo -0.79 12.15 9.15", "Mo -0.79 9.08 9.46", "Mo 2.36 5.93 9.52", "Mo 2.36 2.77 9.69", "Mo 0.79 13.81 10.43", "Mo 0.79 10.81 11.04", "Mo 0.79 7.64 11.08", "Mo 0.79 4.51 11.11", "Mo 0.79 1.32 11.37", "Mo 2.36 3.06 12.66", "Mo 2.36 6.14 12.66", "Mo -0.79 9.30 12.66", "Mo -0.79 12.53 12.66", "Mo 0.79 1.32 13.95", "Mo 0.79 4.51 14.21", "Mo 0.79 7.64 14.24", "Mo 0.79 10.81 14.28", "Mo 0.79 13.81 14.89", "Mo 2.36 2.77 15.63", "Mo 2.36 5.93 15.80", "Mo -0.79 9.08 15.86", "Mo -0.79 12.15 16.16", "Mo 0.79 1.02 16.87", "Mo 0.79 4.17 17.28", "Mo 0.79 7.32 17.41", "Mo 0.79 10.45 17.55", "Mo 0.79 13.56 18.03", "Mo 2.36 2.43 18.66", "Mo 2.36 5.56 18.93", "Mo -0.79 8.71 19.04", "Mo -0.79 11.83 19.32", "Mo 0.79 0.71 19.95", "Mo 0.79 3.82 20.42", "Mo 0.79 6.94 20.57", "Mo 0.79 10.09 20.70", "Mo 0.79 13.25 21.11", "Mo 2.36 2.12 21.81", "Mo 2.36 5.19 22.12", "Mo -0.79 8.33 22.18", "Mo -0.79 11.49 22.35", "Mo 0.79 0.46 23.09", "Mo 0.79 3.46 23.70", "Mo 0.79 6.62 23.73", "Mo 0.79 9.76 23.77", "Mo 0.79 12.94 24.03"]}, "notes_on_the_results": {"doubts": ["The grains are distorted even in their middles (an atom's neighbours lie up to 0.17 Å from their places), so the two boundaries interact. ", "Its other forms may differ from it only in their grains' thickness."]}, "run_times": ["search for the boundary's low forms, on the learned potential NEP89 (in LAMMPS) and the learned potential PET-MAD, 2 runs: 303 to 355 s each on 16 vCPUs (AMD EPYC, Intel Xeon).", "r²SCAN relaxation of the bulk, in our DFT code (1 atoms): 12 s on 16 vCPUs (AMD EPYC).", "r²SCAN relaxation of one form of the boundary, with single points of it and of the perfect crystal, in our DFT code, 2 runs (72 to 76 atoms): 184 to 249 s each on 16 vCPUs (AMD EPYC).", "r²SCAN single points of the bicrystal and the perfect crystal, in our DFT code, 2 runs (72 to 76 atoms): 1,047 to 1,226 s each on 16 vCPUs (AMD EPYC).", "search for the weakest cut, on the learned potential PET-MAD (72 atoms): 32 s on 16 vCPUs (AMD EPYC).", "r²SCAN relaxation and single point of the cleaved cell, in our DFT code, 2 runs (72 atoms): 2,371 to 2,385 s each on 16 vCPUs (AMD EPYC).", "PBEsol relaxation of the bulk, in our DFT code (1 atoms): 13 s on 16 vCPUs (AMD EPYC).", "PBEsol single points of the bicrystal and the perfect crystal, in our DFT code (72 atoms): 473 s on 16 vCPUs (AMD EPYC).", "PBEsol single point of the cleaved cell, in our DFT code (72 atoms): 1,253 s on 16 vCPUs (Intel Xeon).", "RPBE relaxation of the bulk, in our DFT code (1 atoms): 13 s on 16 vCPUs (AMD EPYC).", "RPBE single points of the bicrystal and the perfect crystal, in our DFT code (72 atoms): 440 s on 16 vCPUs (AMD EPYC).", "RPBE single point of the cleaved cell, in our DFT code (72 atoms): 605 s on 16 vCPUs (AMD EPYC)."]}